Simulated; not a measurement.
{"material": "amorphous La₆₆Al₂₁Ti₁₃ oxide", "family": "amorphous high-κ oxides", "design": {"base": "La", "second": "Ti", "second_percent": 13, "third": "Al", "third_percent": 21, "fourth": null, "fourth_percent": 0, "nitrogen": 0}, "nominal_atomic_percent": {"Al": 8.19, "La": 25.73, "O": 61.01, "Ti": 5.07}, "method": "One cell of this glass, which learned potentials quenched from the melt and DFT then relaxed. One cell's values scatter about the glass's. Springs kept the hot anions from pairing. So fast a quench leaves more disorder than a real glass has, and the composition may really crystallise or unmix. VASP then calculated the cells in r²SCAN+rVV10 at one k-point, without spin. A cell counts as relaxed if no force is over 0.15 eV/Å. A learned potential proposes how the ions follow a strain or a field, and directions in which it slides are pinned. That can leave one cell's modulus a fifth too high. The moduli are Voigt's averages, an upper bound. Neighbours are counted within 1.32 times the cation's usual distance to its three nearest anions, and their means are over the cations. The mean bond length averages each kind of bond's median. The formation energy is from the elements' crystals and molecules, whose runs had their own cutoff and k-meshes, with no correction. The electrons' responses are plain r²SCAN's. The spectrum is of independent electrons on a finer mesh, with the empty bands raised by HSE06's shift. Tauc's line is fitted where α is 30,000 to 200,000 per cm, and no gap is given where it ends well below the cells' lowest transitions. The index is at 633 nm, from ε∞ in a finite field, with that spectrum's dispersion.", "check_against_measurements": {"summary": "Against measurements on dense films and bulk glasses of oxides and oxynitrides, this method's mean error, and its root-mean-square error in a change, were: density 1% low and 5% (45 cases); Young's modulus 18% low and 21% (29 cases); index 1% high and 3% (34 cases); dielectric constant κ 3% low and 37% (76 cases); Tauc gap 13% low and 23% (31 cases, and 1 with no value). Over amorphous materials of all sorts, they were 1% high and 2% for 50 bond lengths, and 1% high and 13% for 53 coordination numbers. No formation energy or thermal conductivity was compared.", "properties": {"density": {"bar": "met", "least_change_taken_as_resolved": "12%"}, "Young's modulus": {"bar": "missed, with an error in a change of 21% (23% among films), against a bar of 11% and 64% for predicting no change", "least_change_taken_as_resolved": "26%"}, "refractive index": {"bar": "missed, with an error in a change of 4.1% among films, against a bar of 3.5% and 19% for predicting no change", "least_change_taken_as_resolved": "7%"}, "dielectric constant κ": {"bar": "missed, with an error in a change of 37% (45% among films), against a bar of 15% and 90% for predicting no change", "least_change_taken_as_resolved": "57%"}, "Tauc gap": {"bar": "missed, with an error in a change of 23%, against a bar of 9% and 39% for predicting no change", "least_change_taken_as_resolved": "26%"}, "mean bond length": {"bar": "missed, with an error in a change of 2.7% among films, against a bar of 2% and 22% for predicting no change", "least_change_taken_as_resolved": "4%"}, "mean coordination number": {"bar": "missed, with an error in a change of 13% (15% among films), against a bar of 10% and 69% for predicting no change", "least_change_taken_as_resolved": "17%"}}}, "known_limit": "In the comparison with measurements, five of nine films with much La or Zr had a calculated κ of 1.6 to 1.8 times the measured one, though two of LaLuO₃ had a third too little. So a rise in κ that comes from adding either may not be real.", "atoms_in_the_cell": {"Al": 8, "La": 26, "O": 61, "Ti": 5}, "density_g_per_cm3": 5.609, "youngs_modulus_gpa": 83.234, "mean_coordination": 6.026, "mean_bond_length_angstrom": 2.341, "formation_energy_ev_per_atom": -3.6, "static_dielectric_constant": 23.353, "refractive_index": 2.034, "tauc_gap_ev": 4.9, "bulk_modulus_gpa": 76.337, "shear_modulus_gpa": 31.569, "electronic_dielectric_constant": 4.013, "hse06_gap_between_levels_at_gamma_ev": 4.981, "failures": [], "structure_from_the_learned_potential": {"cubic_cell_side_angstrom": 11.463, "positions_angstrom": {"Al": [[0.724, 10.937, 9.814], [4.791, 9.971, 6.139], [6.901, 8.12, 5.322], [8.11, 2.758, 3.254], [3.4, 3.364, 8.42], [5.854, 4.647, 9.718], [8.923, 4.749, 10.7], [2.178, 9.602, 4.75]], "La": [[8.132, 10.889, 5.964], [6.651, 2.495, 0.259], [2.254, 5.854, 11.127], [4.143, 4.326, 2.153], [2.245, 3.651, 5.324], [5.171, 5.558, 6.23], [1.825, 0.382, 7.177], [4.668, 7.868, 3.293], [10.938, 8.856, 6.962], [0.328, 4.846, 8.054], [9.28, 2.037, 8.818], [7.382, 9.883, 2.092], [5.447, 1.424, 4.278], [1.839, 0.88, 2.861], [8.172, 6.084, 2.38], [11.047, 3.771, 1.807], [8.006, 6.942, 8.381], [5.471, 0.879, 8.337], [2.261, 9.135, 0.899], [1.234, 6.525, 3.392], [2.867, 8.215, 8.214], [5.479, 7.479, 11.162], [9.787, 5.729, 5.338], [10.231, 0.459, 0.587], [10.362, 8.106, 11.279], [10.535, 1.692, 5.136]], "O": [[5.346, 4.935, 11.407], [7.88, 1.734, 4.736], [1.063, 9.873, 8.467], [5.354, 8.252, 6.265], [10.855, 0.591, 9.736], [6.615, 7.683, 1.743], [3.86, 10.364, 7.59], [6.66, 6.663, 4.398], [10.232, 6.537, 7.494], [3.5, 1.976, 7.315], [2.178, 0.55, 9.82], [1.373, 11.19, 4.895], [6.665, 9.47, 4.235], [5.785, 3.473, 5.468], [5.597, 0.417, 10.685], [9.172, 10.618, 3.733], [8.703, 10.118, 11.458], [9.559, 3.399, 6.51], [10.325, 11.27, 6.573], [9.465, 8.933, 9.048], [1.844, 4.686, 1.789], [7.525, 4.08, 9.855], [3.061, 4.736, 7.376], [6.797, 8.804, 9.597], [0.142, 10.494, 2.345], [7.508, 5.177, 6.714], [8.302, 8.403, 6.317], [4.878, 9.602, 1.017], [10.512, 5.724, 2.968], [2.258, 8.647, 3.255], [5.664, 6.147, 8.84], [6.515, 3.049, 2.533], [1.287, 6.59, 9.137], [9.492, 2.009, 2.466], [7.301, 2.228, 7.437], [3.3, 7.989, 10.491], [0.597, 2.646, 3.705], [8.463, 4.235, 4.113], [8.738, 6.505, 10.675], [1.822, 8.588, 6.136], [0.812, 7.245, 0.847], [2.244, 3.403, 9.82], [9.428, 8.386, 2.099], [5.903, 0.456, 2.016], [0.76, 2.431, 6.677], [0.367, 9.968, 11.195], [8.547, 1.594, 10.97], [0.886, 1.914, 0.718], [10.333, 4.117, 9.856], [3.639, 5.679, 4.221], [2.887, 11.435, 0.96], [0.602, 5.306, 5.489], [3.88, 10.127, 4.656], [3.497, 2.428, 3.638], [5.001, 3.244, 9.129], [5.859, 11.384, 6.163], [7.808, 11.314, 8.484], [3.786, 6.777, 1.482], [10.953, 8.251, 4.56], [8.781, 4.344, 0.94], [3.864, 2.335, 0.522]], "Ti": [[4.724, 11.397, 0.725], [8.125, 9.995, 9.679], [2.346, 1.931, 11.059], [10.434, 9.43, 3.26], [7.627, 3.392, 6.107]]}}, "structure_relaxed_by_dft": {"cubic_cell_side_angstrom": 11.429, "positions_angstrom": {"Al": [[0.75, 10.902, 9.8], [4.775, 9.936, 6.101], [6.875, 8.086, 5.301], [8.095, 2.741, 3.244], [3.39, 3.355, 8.394], [5.84, 4.631, 9.685], [8.898, 4.731, 10.67], [2.161, 9.595, 4.728]], "La": [[8.112, 10.851, 5.954], [6.645, 2.498, 0.26], [2.23, 5.829, 11.061], [4.143, 4.316, 2.15], [2.249, 3.64, 5.306], [5.166, 5.527, 6.212], [1.805, 0.375, 7.163], [4.652, 7.862, 3.296], [10.921, 8.816, 6.971], [0.3, 4.803, 8.011], [9.268, 2.008, 8.771], [7.363, 9.847, 2.082], [5.441, 1.415, 4.277], [1.83, 0.893, 2.835], [8.129, 6.039, 2.344], [11.006, 3.75, 1.782], [7.979, 6.919, 8.369], [5.445, 0.865, 8.311], [2.265, 9.101, 0.896], [1.227, 6.496, 3.362], [2.884, 8.17, 8.178], [5.472, 7.451, 11.13], [9.726, 5.769, 5.313], [10.204, 0.445, 0.584], [10.325, 8.088, 11.244], [10.513, 1.72, 5.13]], "O": [[5.365, 4.922, 11.386], [7.866, 1.724, 4.734], [1.07, 9.836, 8.455], [5.312, 8.203, 6.226], [10.851, 0.586, 9.696], [6.592, 7.653, 1.743], [3.858, 10.327, 7.56], [6.659, 6.633, 4.369], [10.185, 6.521, 7.481], [3.485, 1.973, 7.281], [2.202, 0.548, 9.787], [1.363, 11.183, 4.877], [6.615, 9.444, 4.233], [5.775, 3.46, 5.458], [5.596, 0.416, 10.651], [9.129, 10.586, 3.717], [8.661, 10.085, 0.005], [9.537, 3.406, 6.552], [10.299, 11.268, 6.572], [9.432, 8.911, 9.025], [1.835, 4.655, 1.763], [7.516, 4.074, 9.799], [3.072, 4.735, 7.356], [6.766, 8.782, 9.565], [0.139, 10.47, 2.34], [7.484, 5.176, 6.696], [8.27, 8.358, 6.302], [4.878, 9.577, 1.031], [10.463, 5.718, 2.921], [2.226, 8.632, 3.244], [5.625, 6.132, 8.814], [6.505, 3.083, 2.533], [1.268, 6.578, 9.095], [9.459, 1.974, 2.444], [7.276, 2.221, 7.424], [3.298, 7.961, 10.447], [0.599, 2.662, 3.686], [8.479, 4.193, 4.126], [8.681, 6.484, 10.682], [1.817, 8.587, 6.113], [0.799, 7.208, 0.828], [2.229, 3.404, 9.781], [9.406, 8.366, 2.091], [5.91, 0.474, 2.017], [0.753, 2.442, 6.688], [0.376, 9.938, 11.173], [8.518, 1.57, 10.924], [0.871, 1.896, 0.701], [10.335, 4.117, 9.871], [3.618, 5.646, 4.208], [2.891, 11.407, 0.951], [0.573, 5.291, 5.458], [3.864, 10.11, 4.62], [3.489, 2.402, 3.639], [4.983, 3.225, 9.117], [5.844, 11.345, 6.14], [7.78, 11.278, 8.437], [3.756, 6.773, 1.485], [10.898, 8.231, 4.573], [8.729, 4.29, 0.934], [3.856, 2.338, 0.531]], "Ti": [[4.727, 11.37, 0.727], [8.09, 9.974, 9.655], [2.344, 1.933, 11.024], [10.402, 9.406, 3.257], [7.622, 3.383, 6.1]]}}, "run_times": ["melt and quench on the learned potential PET-MAD-S 1.6 (with VASP's single points, to correct its pressure), 6 runs (100 atoms): 4,519 to 8,918 s each on 4 vCPUs (AMD EPYC, Intel Xeon).", "r²SCAN+rVV10 relaxation in VASP, 6 runs (100 atoms): 498 to 3,023 s each on 16 vCPUs (AMD EPYC, Intel Xeon).", "r²SCAN response to a field in VASP, 4 runs (100 atoms): 2,038 to 3,104 s each on 16 vCPUs (AMD EPYC, Intel Xeon).", "r²SCAN+rVV10 force constants in VASP, 4 runs (100 atoms): 1,091 to 1,825 s each on 16 vCPUs (AMD EPYC, Intel Xeon).", "r²SCAN+rVV10 elastic constants in VASP, 6 runs (100 atoms): 1,856 to 4,074 s each on 16 vCPUs (AMD EPYC, Intel Xeon).", "HSE06 levels in VASP, 4 runs (100 atoms): 391 to 530 s each on 16 vCPUs (AMD EPYC, Intel Xeon).", "r²SCAN optical spectrum in VASP, 4 runs (100 atoms): 989 to 2,034 s each on 16 vCPUs (AMD EPYC, Intel Xeon).", "r²SCAN response to a field in VASP (again, by damped steps, as the Born charges had missed their sum rule) (100 atoms): 2,863 s on 16 vCPUs (Intel Xeon)."]}